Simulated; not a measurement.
{"formula": "TiSi2", "space_group": "Fddd", "property": "the elastic constants, and the bulk, shear and Young's moduli", "method": {"name": "small strains, starting from the crystal as relaxed in vdW-DF3-opt2", "program": "VASP 6.6.1", "run_in": "vdW-DF3-opt2", "as_run": ["VASP strained the relaxed crystal, in vdW-DF3-opt2."], "in_general": "The cell is strained slightly along each independent direction, its atoms are relaxed, and the elastic constants are read from the stresses, in the ground state's own method and magnetic order. The moduli are Hill's means for a dense polycrystal at 0 K. They say how a perfect crystal gives at first, and nothing of when it yields or breaks. Our DFT code, VASP or ABINIT gives the forces and stresses, and our own scripts fit the constants to them. Outside our DFT code they also relax the atoms, and they correct VASP's stress for its cutoff."}, "notes": ["VASP strained the relaxed crystal, in vdW-DF3-opt2."], "values": {"bulk_modulus_in_GPa": 144, "shear_modulus_in_GPa": 114, "Young's_modulus_in_GPa": 270}, "structure": {"origin_choice": 2, "cell": {"a": 4.796, "b": 8.24, "c": 8.537}, "sites": [["Ti", "8a", 0.125, 0.125, 0.125], ["Si", "16f", 0.125, 0.4612, 0.125]], "relaxed_in": "vdW-DF3-opt2", "starting_structure": "a measured one from the Crystallography Open Database"}, "notes_on_the_results": {"notes": ["Elastic constants in GPa (atoms relaxed under strains of about 2%, x along a and y in the plane of a and b): C₁₁ = 312, C₁₂ = 28.4, C₁₃ = 85.1, C₂₂ = 315, C₂₃ = 28.2, C₃₃ = 402, C₄₄ = 72.5, C₅₅ = 106, C₆₆ = 116.", "A polycrystal, by Hill's mean: bulk modulus 144 GPa, shear modulus 114 GPa, Young's modulus 270 GPa, Poisson's ratio 0.19."]}, "run_times": {"this_calculation": ["The learned potential PET-OMat, finite-difference Hessian to precondition DFT's relaxation, 6 runs (6 atoms): 8 to 10 s each on 4 vCPUs (Intel Xeon), summing to 53 s.", "VASP, vdW-DF3-opt2 relaxation in a fixed cell for the elastic constants, 6 runs (6 atoms, 14×14×14 k-mesh): from 7.9 min to 19 min (both of those: 3 steps) on 16 vCPUs, summing to 66 min.", "Together these used 18 vCPU-hours."]}}